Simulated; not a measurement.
{"formula": "SrZr(PO4)2", "space_group": "P-1", "property": "point defect", "of": {"defect": "interstitial H"}, "method": {"name": "HSE06 supercell at one k-point, with the atoms held where r²SCAN left them after a search in PBEsol, and corrected for its size", "program": "VASP 6.6.1, with our DFT code for the band gap and the permittivities, and pydefect 0.10.1 for the correction", "known_error": "Hydrogen's levels were 0.09 eV from measured ones on average in eight semiconductors, though in wide gaps it came out deep where a shallow state is also seen."}, "notes": ["Charges from +1 to −1 were calculated, in a supercell of 96 atoms whose images lie 10.8 Å apart. There, at one mean-value k-point, away from Γ, VASP relaxed eleven defect structures with PBEsol, and then, with r²SCAN, the best at each charge that the defect held. A relaxation stops, often at its first step in the second functional, once it is predicted to gain under 4 meV more in the first or 8 meV in the second, and that gain is counted. One that runs out of steps may have up to 50 meV left. The size correction (after Kumagai and Oba) uses a static permittivity of 8.6 to 11.8 by axis.", "Only its likeliest places were calculated, so a lower one may have been missed. Only the nearest neighbours are listed, so longer bonds may be left out.", "The remaining notes are on the crystal's structure and ground state.", "The gap in r²SCAN is typically 20 to 30% too narrow, by our tests."], "caution": "Some of these results are doubtful; see the notes after them.", "structure": {"cell": {"a": 5.143, "b": 7.753, "c": 7.911, "alpha": 92.6, "beta": 95.97, "gamma": 90.35}, "sites": [["Sr", "2i", 0.1988, 0.0241, 0.2705], ["Zr", "2i", 0.1614, 0.5268, 0.2224], ["P", "2i", 0.2847, 0.2492, 0.872], ["P", "2i", 0.2995, 0.7098, 0.6251], ["O", "2i", 0.0617, 0.6858, 0.7281], ["O", "2i", 0.0878, 0.2574, 0.7091], ["O", "2i", 0.192, 0.4175, 0.9663], ["O", "2i", 0.2387, 0.0872, 0.961], ["O", "2i", 0.2697, 0.5803, 0.4732], ["O", "2i", 0.3105, 0.8971, 0.5778], ["O", "2i", 0.4301, 0.7266, 0.1679], ["O", "2i", 0.4518, 0.3335, 0.2594]], "relaxed_in": "r²SCAN", "starting_structure": "a calculated one from the Materials Project"}, "values": {"host_band_gap_eV": 6.1, "stable_charges": [1, -1], "transition_levels": [{"charges": "+1/-1", "above_valence_band_eV": 4.44, "below_conduction_band_eV": 1.66}]}, "ground_state": {"method": "r²SCAN", "program": "our DFT code", "energy_above_hull_meV_per_atom": 5, "magnetic_order": "none"}, "notes_on_the_results": {"notes": ["VASP then ran HSE06 on four of the defect's structures and on the perfect cell, with the atoms held. Those are the states that were stable in r²SCAN or might become so, and the hybrid hasn't tested any other charge. The valence-band top is the perfect cell's highest level, moved by r²SCAN's step from its k-point to the true top, and the gap of 6.1 eV is HSE06's by our DFT code.", "As the Fermi level rises through the gap, the defect's charge goes from +1 to −1. (+1/−1) lies 4.44 eV above the valence-band top and 1.66 eV below the conduction-band bottom. It takes more than one electron at once (negative U), and there the charge 0 lies 0.90 eV higher.", "Counting from the valence-band top, the study from r²SCAN's energies, in the same gap, has (+1/−1) at 4.35 eV.", "At a charge of +1, it has 1 O at 1.00 Å. At a charge of −1, it has 1 Zr at 1.87 Å and 1 O at 2.21 Å.", "HSE06 often makes so wide a gap too narrow, by a few tenths of an eV or, in the widest, by over 2 eV, so levels may lie further from one edge or both than is given, and one just inside the true gap may be missed."]}, "run_times": {"this_property": ["Our DFT code, r²SCAN single point (24 atoms, 36 k-points): 18 s on 4 vCPUs (Intel Xeon).", "Our DFT code, HSE06 single point with band energies (24 atoms, 16 k-points, bands at 2 k-points): 95 s on 16 vCPUs (AMD EPYC).", "Our DFT code, r²SCAN single point with band energies (24 atoms, 64 k-points, bands at 4 k-points): 11 s on 16 vCPUs (AMD EPYC).", "Our DFT code, r²SCAN DFPT Γ-point phonons, permittivity and Born charges with their ground state (24 atoms, 36 k-points, further k-points of its own for the field's response): 63 s on 16 vCPUs (AMD EPYC).", "pydefect, finite-size charge corrections, 19 runs: 2 to 4 s each on 4 vCPUs (AMD EPYC), summing to 50 s.", "Its runs, timed or not, include those on the perfect crystal, and the semilocal search for the defect's structures."]}}